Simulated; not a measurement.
{"formula": "Nb2SnC", "space_group": "P6_3/mmc", "property": "the elastic constants, and the bulk, shear and Young's moduli", "method": {"name": "small strains, starting from the crystal as relaxed in PBE", "program": "our DFT code", "run_in": "PBE", "as_run": ["Our DFT code strained the relaxed crystal, in PBE."], "in_general": "The cell is strained slightly along each independent direction, its atoms are relaxed, and the elastic constants are read from the stresses, in the ground state's own method and magnetic order. The moduli are Hill's means for a dense polycrystal at 0 K. They say how a perfect crystal gives at first, and nothing of when it yields or breaks. Our DFT code, VASP or ABINIT gives the forces and stresses, and our own scripts fit the constants to them. Outside our DFT code they also relax the atoms, and they correct VASP's stress for its cutoff."}, "notes": ["Our DFT code strained the relaxed crystal, in PBE."], "structure": {"cell": {"a": 3.264, "c": 13.913}, "sites": [["Nb", "4f", "1/3", "2/3", 0.5821], ["Sn", "2c", "1/3", "2/3", 0.25], ["C", "2a", 0, 0, 0]], "relaxed_in": "PBE", "starting_structure": "a calculated one from the Materials Project"}, "values": {"bulk_modulus_in_GPa": 162, "shear_modulus_in_GPa": 81, "Young's_modulus_in_GPa": 209}, "notes_on_the_results": {"notes": ["Elastic constants in GPa (atoms relaxed under strains of about 2%, x along a and y in the plane of a and b): C₁₁ = 258, C₁₂ = 98.3, C₁₃ = 123, C₃₃ = 252, C₄₄ = 95.5.", "A polycrystal, by Hill's mean: bulk modulus 162 GPa, shear modulus 81.4 GPa, Young's modulus 209 GPa, Poisson's ratio 0.28."]}, "run_times": {"this_calculation": ["Our DFT code, PBE relaxation in a fixed cell for the elastic constants, 4 runs (8 atoms, 2,205 k-points): from 7 s (3 steps) to 81 s (5 steps) on 16 vCPUs, summing to 3.0 min."]}}